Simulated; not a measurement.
{"formula": "Cu2ZnHfS4", "space_group": "I-42m", "property": "elastic stiffness", "method": {"name": "r²SCAN, from the stresses under strains of about 1% with the atoms relaxed, at 0 K", "program": "dft", "known_error": "In our tests of r²SCAN on semiconductors and insulators without moments, the bulk modulus was typically 6% from the measured one (167 crystals), and the shear modulus 4%, mostly too high (57)."}, "notes": ["The constants are the independent ones, in Voigt's notation, with x along a and y in the plane of a and b.", "The first three moduli are a polycrystal's, as Hill's means of Reuss's and Voigt's bounds, and they give the sound speeds and the Debye temperature. The hydrostatic bulk modulus is a single crystal's, in the limit of zero pressure. The minimum conductivity is Cahill's estimate of what vibrations alone would carry in the same solid fully disordered, at high temperature, and isn't the crystal's.", "An elastically stable crystal can still have unstable vibrations.", "The values leave out spin–orbit coupling.", "The remaining notes are on the crystal's structure and ground state.", "r²SCAN puts Cu's and Ag's filled d levels too high, so such a compound's gap is typically 0.6 to 1.1 eV too narrow, and can close."], "values": {"bulk_modulus_GPa": 80.5, "shear_modulus_GPa": 21.3, "young_modulus_GPa": 58.8, "poisson_ratio": 0.38, "elastically_stable": true, "elastic_constants_GPa": {"C11": 102, "C12": 77.1, "C13": 67.9, "C33": 97.3, "C44": 25.4, "C66": 33.2}, "density_g_per_cm3": 5.26, "hydrostatic_bulk_modulus_GPa": 80.3, "bulk_modulus_bounds_GPa": [80.3, 80.7], "shear_modulus_bounds_GPa": [20.0, 22.7], "universal_anisotropy_index": 0.66, "bulk_over_shear_modulus": 3.77, "young_moduli_along_x_y_z_GPa": [38.1, 38.1, 45.7], "linear_compressibilities_along_x_y_z_per_TPa": [3.6, 3.6, 5.26], "longitudinal_sound_speed_km_per_s": 4.55, "transverse_sound_speed_km_per_s": 2.01, "mean_sound_speed_km_per_s": 2.27, "debye_temperature_K": 251, "minimum_lattice_thermal_conductivity_W_per_m_K": 0.65}, "structure": {"cell": {"a": 5.451, "c": 10.617}, "sites": [["Cu", "4d", 0, 0.5, 0.25], ["Zn", "2a", 0, 0, 0], ["Hf", "2b", 0, 0, 0.5], ["S", "8i", 0.2445, 0.2445, 0.1306]], "relaxed_in": "r²SCAN", "starting_structure": "a calculated one from the Alexandria database"}, "ground_state": {"method": "r²SCAN", "program": "dft", "energy_above_hull_meV_per_atom": 69, "magnetic_order": "none"}, "run_times": {"this_property": ["r²SCAN relaxation in a fixed cell for the elastic constants, 2 runs (8 atoms, 147 k-points, 4 steps): 15 to 22 s each on 16 vCPUs (Intel Xeon).", "r²SCAN relaxation in a fixed cell for the elastic constants, 3 runs (8 atoms, 147 k-points): from 17 s (1 step) to 56 s (5 steps) on 4 vCPUs (Intel Xeon), summing to 2.1 min.", "Together these used 18 vCPU-minutes."]}}